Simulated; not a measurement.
{"formula": "Sb2As", "space_group": "C2/m", "property": "Mössbauer parameters", "of": {"nucleus": "121Sb"}, "method": {"name": "r²SCAN+rVV10", "program": "dft", "known_error": "In our tests its isomer shifts missed 16 measured ones by 0.5 mm/s on average, and its quadrupole couplings missed 83 measured ones of various elements, three of them Sb's, by 10% in the median."}, "notes": ["The parameters are for atoms at rest. Velocities are for the γ ray of 37.13 keV. The coupling is eQVzz, for the ground level's tabulated quadrupole moment Q of −543 mb (Stone, IAEA, INDC(NDS)-0833, 2021). A site's number counts its element's sites in the structure's order.", "The isomer shift is against InSb, from the density at the nucleus by a straight line that is fitted to the measured shifts of 16 sites. In our tests that line put InSb itself at +0.47 mm/s, and not at zero. How well it ranks similar crystals hasn't been tested.", "Spin–orbit coupling is left out, which can move the gradients at and beside Sb. In our tests it moved some heavy elements' by next to nothing, and Bi's in Bi₂Se₃ by over half."], "caution": "Some of these results are doubtful; see the notes after them.", "structure": {"cell": {"a": 12.49, "b": 4.202, "c": 6.044, "beta": 88.3}, "sites": [["Sb", "4i", 0.0026, 0, 0.2589], ["Sb", "4i", 0.3273, 0, 0.2283], ["As", "4i", 0.3372, 0, 0.7787]], "relaxed_in": "r²SCAN+rVV10", "starting_structure": "a calculated one from the Alexandria database"}, "values": {"sites": {"Sb1": {"isomer_shift_mm_per_s": -2.47, "quadrupole_coupling_mm_per_s": 0.55, "Vzz_1e21_V_per_m2": -1.26, "asymmetry": 0.37, "Vzz_axis": "along c (towards a neighbouring Sb)"}, "Sb2": {"isomer_shift_mm_per_s": -2.78, "quadrupole_coupling_mm_per_s": -1.07, "Vzz_1e21_V_per_m2": 2.44, "asymmetry": 0.33, "Vzz_axis": "along c (towards a neighbouring As)"}}, "mean_isomer_shift_mm_per_s": -2.62}, "ground_state": {"method": "r²SCAN+rVV10", "program": "dft", "energy_above_hull_meV_per_atom": 80, "magnetic_order": "none"}, "notes_on_the_results": {"notes": ["At Sb1, a coarser mesh of k-points changes the quadrupole coupling by 0.07 mm/s.", "At Sb2, a coarser mesh of k-points changes the quadrupole coupling by 0.11 mm/s.", "By Löwdin's projections, Sb1's valence shell holds 1.75 s and 3.11 p electrons, of which the p orbital along the axis of Vzz holds 1.04 electrons, and the two across it 1.03 each on average; Sb2's valence shell holds 1.77 s and 3.04 p electrons, of which the p orbital along the axis of Vzz holds 0.98 electrons, and the two across it 1.03 each on average. These counts move charge from anions to cations, so they compare only between sites with like neighbours, and to about 0.03 electron. In our tests an imbalance of under 0.2 electron followed the gradient poorly. In a few test crystals an s electron was worth about −19 mm/s of shift, and a p electron +1."]}, "run_times": {"this_property": ["r²SCAN+rVV10 single point with electric field gradients, 2 runs (6 atoms): 13 s (1,200 k-points) and 25 s (2,560 k-points) on 16 vCPUs.", "r²SCAN+rVV10 single point (6 atoms, 540 k-points): 13 s on 16 vCPUs (Intel Xeon).", "Together these used 14 vCPU-minutes."]}}